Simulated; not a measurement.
{"formula": "CsK3H4", "space_group": "I4/mmm", "property": "electric field gradients and quadrupole couplings", "method": {"name": "r²SCAN+rVV10", "program": "dft", "known_error": "In our tests on 74 crystals, 83 quadrupole couplings of various elements lay typically 10% from the measured ones, and within 25% four times in five, though small ones can be far off."}, "notes": ["The gradients are for atoms at rest. Vzz is the tensor's principal value of largest size. A coupling is the size of eQVzz/h, for the isotope's tabulated quadrupole moment Q (Stone, IAEA, INDC(NDS)-0833, 2021). A site's number counts its element's sites in the structure's order.", "Our tests had no ²H.", "The remaining notes are on the crystal's structure and ground state.", "The gap in r²SCAN+rVV10 is typically 20 to 30% too narrow, by our tests."], "values": {"sites": {"Cs": {"Vzz_1e21_V_per_m2": 5.68, "asymmetry": 0.0, "isotope": "133Cs", "quadrupole_coupling_size_MHz": 0.471, "highest_NQR_line_MHz": 0.101}, "K1": {"Vzz_1e21_V_per_m2": -1.88, "asymmetry": 0.0, "Vzz_axis": "along c (towards a neighbouring H)", "isotope": "39K", "quadrupole_coupling_size_MHz": 2.74, "highest_NQR_line_MHz": 1.37}, "K2": {"Vzz_1e21_V_per_m2": -0.31, "asymmetry": 0.0, "Vzz_axis": "along c (towards a neighbouring H)", "isotope": "39K", "quadrupole_coupling_size_MHz": 0.458, "highest_NQR_line_MHz": 0.229}, "H1": {"Vzz_1e21_V_per_m2": 0.045, "asymmetry": 0.35, "isotope": "2H", "quadrupole_coupling_size_MHz": 0.0031, "highest_NQR_line_MHz": 0.0026}, "H2": {"Vzz_1e21_V_per_m2": 0.038, "asymmetry": 0.0, "isotope": "2H", "quadrupole_coupling_size_MHz": 0.0026, "highest_NQR_line_MHz": 0.002}}}, "structure": {"cell": {"a": 5.863, "c": 11.574}, "sites": [["Cs", "2a", 0, 0, 0], ["K", "2b", 0, 0, 0.5], ["K", "4d", 0, 0.5, 0.25], ["H", "4c", 0, 0.5, 0], ["H", "4e", 0, 0, 0.267]], "relaxed_in": "r²SCAN+rVV10", "starting_structure": "a calculated one from the Alexandria database"}, "ground_state": {"method": "r²SCAN+rVV10", "program": "dft", "energy_above_hull_meV_per_atom": 31, "magnetic_order": "none"}, "run_times": {"this_property": ["r²SCAN+rVV10 single point with electric field gradients (8 atoms, 200 k-points): 10 s on 4 vCPUs (Intel Xeon)."]}}